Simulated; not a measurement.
{"material": "CaAu₅ on 3C-SiC(110)", "family": "contacts to silicon carbide", "design": {"semiconductor": "3C-SiC", "face": "(110)", "contact": "CaAu5"}, "name": "CaAu₅ on 3C-SiC(110)", "semiconductor": "3C-SiC", "semiconductor_face": "(110)", "contact": "CaAu5", "contact_structure": "relaxed from COD 1510549", "contact_space_group": "F-43m", "spin": "none, so any magnetic order is left out", "terminating_element": null, "segregated_element": null, "method": "Periodic cells of alternating semiconductor and contact, each with two interfaces and its own orientation of the contact, which takes the strain. The learned potential PET-MAD chose each cell's endings and arrangement. Our DFT code then relaxed all but the semiconductor's middle in r²SCAN (PAW, 480 eV). A barrier joins r²SCAN's Fermi level to the bulk's HSE06 band edges through the electrostatic potential in that middle, with spin–orbit coupling in the valence edge. It and the interface energy are means of the cell's two interfaces. The interface energy is against the bulk semiconductor and the strained contact, whose strain energy is the learned potential's, at the chemical potentials given, which are in the middle of any range that is left free, and against the pure element for any added atoms. That with no reservoir has each cell at the potentials that favour it least, of those that the two crystals allow. A relaxation has settled once its forces are under 0.12 eV/Å and the next step promises under 0.03 eV, or once they are under 0.35 eV/Å and two steps have gained under 0.03 eV.", "check_against_measurements": {"summary": "This method failed its comparison with measurements on such contacts. Against 8 published barriers of cleanly laid or reacted contacts on bare 6H-SiC, it was 0.39 eV off (root mean square), and 0.18 eV too high on average. Seven more, on oxygen-covered 3C-SiC, were 0.71 eV too low. Over all 15, the difference between two contacts was 0.51 eV off, which is worse than the 0.41 eV of predicting none, and had the right sign in only 12 of 23 pairs that differ by 0.2 eV or more. Most compounds, and interface energies, are unchecked. The calculated gaps are 0.11 to 0.14 eV under the measured ones in Hara's thesis (Kyoto University). So these values are this method's, and aren't known to be a real contact's.", "properties": {}}, "notes": ["every interface is clean and at 0 K; the search lets the outer 3 to 4 Å of each crystal mix, which for a reactive metal can take up most or all of the contact, as that may be only 11 Å thick", "the search is short and can miss the lowest arrangement, and the barriers have no image lowering or band bending", "the k-mesh is shifted to leave out the zone's centre, so states at a band's very edge aren't sampled; a negative barrier means that the Fermi level lies in the band, and its size is rough", "VASP supplied the band edges' small steps from the k-mesh to the true extrema, and the spin–orbit shift"], "electron_barrier_eV": 0.52, "hole_barrier_eV": 1.71, "hse06_band_gap_eV": 2.22, "interface_energy_J_per_m2": 1.9, "interface_energy_with_no_reservoir_J_per_m2": 2.63, "values_are": "means over the cells", "cells_without_a_result": 0, "barrier_standard_error_eV": 0.19, "barrier_standard_error_is": "from the 0.27 eV by which such a contact's cells usually scatter", "chemical_potentials_against_the_elements_eV": {"Si": -0.36, "C": -0.36, "Ca": -1.34, "Au": -0.27}, "cells": [{"contact_face": "(110)", "contact_strains_percent": [-3.3, -3.3], "area_angstrom2": 40.2, "formula": "C40Au23Ca6Si45", "electron_barrier_eV": 0.45, "hole_barrier_eV": 1.77, "interface_energy_J_per_m2": 1.88, "rough_electron_barriers_at_the_semiconductors_upper_and_lower_faces_from_the_field_in_its_middle_eV": [0.65, 0.25], "k_mesh": [6, 4, 1], "largest_force_eV_per_angstrom": 0.059, "relaxation_settled": true, "thickest_mixed_layer_angstrom": 0.0, "contact_atoms": 29, "contact_atoms_over_3.6_angstrom_from_the_semiconductors": 19, "structure_from_the_learned_potential": {"lattice_angstrom": [[3.079, 4.354, 0.0], [-6.157, 4.354, 0.0], [0.642, -0.595, 37.402]], "species": ["Ca", "Au", "Au", "Au", "Au", "Au", "Au", "Ca", "Au", "Ca", "Au", "Si", "Si", "Si", "C", "Si", "C", "Si", "Si", "C", "C", "Si", "C", "Si", "C", "Si", "Si", "C", "Si", "C", "Si", "C", "Si", "C", "Si", "C", "Si", "C", "Si", "C", "Si", "C", "Si", "C", "Si", "C", "Si", "C", "Si", "C", "Si", "C", "Si", "C", "Si", "C", "Si", "C", "Si", "C", "Si", "C", "Si", "C", "Si", "C", "Si", "C", "Si", "C", "Si", "C", "Si", "C", "Si", "Si", "Si", "C", "C", "C", "C", "C", "Si", "Si", "Si", "C", "Si", "C", "C", "Si", "Si", "C", "Si", "C", "Si", "Si", "Au", "Au", "Ca", "Au", "Au", "Au", "Au", "Au", "Au", "Ca", "Au", "Au", "Au", "Ca", "Au", "Au", "Au", "Au"], "cartesian_positions_angstrom": [[-4.173, 3.049, -15.412], [0.454, 1.492, -15.204], [2.076, 3.595, -15.107], [-0.917, 4.277, -14.81], [-3.278, 5.43, -13.723], [-1.977, 1.725, -13.648], [-5.853, 4.396, -12.674], [0.756, 3.011, -12.474], [-2.015, 3.835, -11.782], [-1.297, 6.544, -11.789], [-1.514, 1.224, -10.771], [-5.739, 4.378, -10.042], [-3.39, 4.546, -9.866], [-0.438, 4.569, -9.859], [-3.031, 7.58, -8.543], [-4.586, 6.494, -8.521], [-0.018, 3.279, -8.511], [-1.569, 2.216, -8.497], [-1.483, 6.442, -8.446], [-3.106, 3.304, -8.428], [-1.54, 1.081, -6.976], [-6.15, 4.347, -6.973], [-4.623, 5.459, -6.941], [0.004, 4.339, -6.924], [-1.537, 5.418, -6.888], [-3.088, 4.361, -6.892], [-1.541, 6.535, -5.373], [-3.08, 3.258, -5.38], [-4.618, 6.538, -5.385], [-3.079, 7.627, -5.412], [-1.538, 2.17, -5.396], [0.002, 3.259, -5.392], [-3.079, 4.354, -3.848], [-1.539, 5.442, -3.848], [-6.157, 4.354, -3.848], [-4.618, 5.442, -3.848], [0.0, 4.354, -3.848], [-1.539, 1.088, -3.848], [-1.539, 6.531, -2.309], [-3.079, 3.265, -2.309], [-4.618, 6.531, -2.309], [-3.079, 7.619, -2.309], [-1.539, 2.177, -2.309], [0.0, 3.265, -2.309], [-3.079, 4.354, -0.77], [-1.539, 5.442, -0.77], [-6.157, 4.354, -0.77], [-4.618, 5.442, -0.77], [0.0, 4.354, -0.77], [-1.539, 1.088, -0.77], [-1.539, 6.531, 0.77], [-3.079, 3.265, 0.77], [-4.618, 6.531, 0.77], [-3.079, 7.619, 0.77], [-1.539, 2.177, 0.77], [0.0, 3.265, 0.77], [-3.079, 4.354, 2.309], [-1.539, 5.442, 2.309], [-6.157, 4.354, 2.309], [-4.618, 5.442, 2.309], [0.0, 4.354, 2.309], [-1.539, 1.088, 2.309], [-1.539, 6.531, 3.848], [-3.079, 3.265, 3.848], [-4.618, 6.531, 3.848], [-3.079, 7.619, 3.848], [-1.539, 2.177, 3.848], [0.0, 3.265, 3.848], [-3.08, 4.354, 5.39], [-1.54, 5.443, 5.396], [-6.159, 4.349, 5.391], [-4.621, 5.438, 5.387], [0.002, 4.356, 5.388], [-1.538, 1.089, 5.386], [-1.532, 2.185, 6.922], [1.53, 2.165, 6.929], [-1.537, 6.531, 6.94], [0.004, 3.271, 6.929], [-3.086, 7.605, 6.934], [-3.077, 3.268, 6.937], [-1.525, 1.106, 8.46], [-4.641, 5.419, 8.461], [-3.09, 4.368, 8.473], [0.014, 4.354, 8.477], [-3.088, 8.681, 8.479], [-1.529, 5.432, 8.495], [-1.571, 2.213, 10.011], [-3.108, 7.522, 10.007], [-3.101, 3.312, 10.023], [-1.525, 6.524, 10.034], [1.491, 2.107, 10.034], [0.045, 3.297, 10.049], [0.654, 4.684, 11.35], [-4.816, 5.4, 11.542], [-3.123, 8.539, 11.593], [-3.327, 4.321, 11.624], [-1.372, 5.505, 12.354], [-2.557, 2.852, 13.428], [0.773, 2.462, 13.592], [-2.526, 7.693, 13.79], [1.582, 5.252, 14.96], [-2.36, 5.071, 15.0], [-5.057, 5.014, 16.175], [-0.432, 3.479, 16.483], [-3.691, 7.292, 16.368], [-0.42, 6.781, 16.544], [-2.816, 5.158, 17.838], [2.009, 5.136, 17.914], [-2.001, 7.907, 19.291], [1.119, 2.445, 19.35], [-0.435, 5.173, 19.251], [-1.956, 2.988, 19.302], [1.819, 5.151, 20.844], [-2.747, 5.195, 20.719]]}, "structure_relaxed_in_r2scan": {"lattice_angstrom": [[3.079, 4.354, 0.0], [-6.157, 4.354, 0.0], [0.685, -0.568, 37.357]], "species": ["Ca", "Au", "Au", "Au", "Au", "Au", "Au", "Ca", "Au", "Ca", "Au", "Si", "Si", "Si", "C", "Si", "C", "Si", "Si", "C", "C", "Si", "C", "Si", "C", "Si", "Si", "C", "Si", "C", "Si", "C", "Si", "C", "Si", "C", "Si", "C", "Si", "C", "Si", "C", "Si", "C", "Si", "C", "Si", "C", "Si", "C", "Si", "C", "Si", "C", "Si", "C", "Si", "C", "Si", "C", "Si", "C", "Si", "C", "Si", "C", "Si", "C", "Si", "C", "Si", "C", "Si", "C", "Si", "Si", "Si", "C", "C", "C", "C", "C", "Si", "Si", "Si", "C", "Si", "C", "C", "Si", "Si", "C", "Si", "C", "Si", "Si", "Au", "Au", "Ca", "Au", "Au", "Au", "Au", "Au", "Au", "Ca", "Au", "Au", "Au", "Ca", "Au", "Au", "Au", "Au"], "cartesian_positions_angstrom": [[-4.219, 3.024, -15.42], [0.43, 1.46, -15.179], [2.055, 3.566, -15.102], [-0.874, 4.282, -14.729], [-3.3, 5.364, -13.745], [-2.003, 1.736, -13.647], [-5.908, 4.399, -12.684], [0.766, 2.97, -12.444], [-1.982, 3.84, -11.793], [-1.286, 6.564, -11.817], [-1.499, 1.229, -10.758], [-5.757, 4.315, -10.065], [-3.425, 4.542, -9.87], [-0.429, 4.581, -9.85], [-3.03, 7.585, -8.525], [-4.58, 6.507, -8.531], [-0.015, 3.288, -8.51], [-1.568, 2.219, -8.496], [-1.483, 6.452, -8.448], [-3.106, 3.306, -8.426], [-1.538, 1.087, -6.969], [-6.144, 4.355, -6.966], [-4.622, 5.463, -6.938], [0.007, 4.344, -6.922], [-1.536, 5.42, -6.884], [-3.087, 4.364, -6.897], [-1.54, 6.533, -5.378], [-3.081, 3.261, -5.376], [-4.617, 6.536, -5.391], [-3.078, 7.627, -5.405], [-1.537, 2.174, -5.399], [0.004, 3.261, -5.387], [-3.079, 4.354, -3.848], [-1.539, 5.442, -3.848], [-6.157, 4.354, -3.848], [-4.618, 5.442, -3.848], [0.0, 4.354, -3.848], [-1.539, 1.088, -3.848], [-1.539, 6.531, -2.309], [-3.079, 3.265, -2.309], [-4.618, 6.531, -2.309], [-3.079, 7.619, -2.309], [-1.539, 2.177, -2.309], [0.0, 3.265, -2.309], [-3.079, 4.354, -0.77], [-1.539, 5.442, -0.77], [-6.157, 4.354, -0.77], [-4.618, 5.442, -0.77], [0.0, 4.354, -0.77], [-1.539, 1.088, -0.77], [-1.539, 6.531, 0.77], [-3.079, 3.265, 0.77], [-4.618, 6.531, 0.77], [-3.079, 7.619, 0.77], [-1.539, 2.177, 0.77], [0.0, 3.265, 0.77], [-3.079, 4.354, 2.309], [-1.539, 5.442, 2.309], [-6.157, 4.354, 2.309], [-4.618, 5.442, 2.309], [0.0, 4.354, 2.309], [-1.539, 1.088, 2.309], [-1.539, 6.531, 3.848], [-3.079, 3.265, 3.848], [-4.618, 6.531, 3.848], [-3.079, 7.619, 3.848], [-1.539, 2.177, 3.848], [0.0, 3.265, 3.848], [-3.081, 4.354, 5.392], [-1.541, 5.444, 5.393], [-6.161, 4.35, 5.392], [-4.622, 5.438, 5.385], [-0.0, 4.357, 5.39], [-1.54, 1.091, 5.384], [-1.537, 2.184, 6.923], [1.526, 2.167, 6.93], [-1.542, 6.533, 6.94], [0.001, 3.272, 6.927], [-3.091, 7.608, 6.932], [-3.081, 3.267, 6.932], [-1.533, 1.11, 8.462], [-4.644, 5.425, 8.457], [-3.096, 4.366, 8.47], [0.006, 4.354, 8.476], [-3.094, 8.689, 8.479], [-1.537, 5.431, 8.487], [-1.576, 2.215, 10.025], [-3.116, 7.537, 10.001], [-3.11, 3.307, 10.016], [-1.546, 6.528, 10.016], [1.493, 2.111, 10.037], [0.04, 3.306, 10.053], [0.656, 4.657, 11.388], [-4.805, 5.411, 11.546], [-3.101, 8.534, 11.6], [-3.31, 4.321, 11.614], [-1.385, 5.554, 12.321], [-2.557, 2.832, 13.411], [0.789, 2.487, 13.583], [-2.535, 7.71, 13.8], [1.622, 5.291, 14.994], [-2.349, 5.049, 14.987], [-5.027, 4.997, 16.173], [-0.388, 3.499, 16.522], [-3.673, 7.294, 16.352], [-0.406, 6.786, 16.536], [-2.813, 5.182, 17.831], [2.033, 5.134, 17.912], [-1.98, 7.898, 19.307], [1.124, 2.46, 19.356], [-0.423, 5.166, 19.234], [-1.939, 2.99, 19.273], [1.815, 5.162, 20.833], [-2.766, 5.187, 20.66]]}}, {"contact_face": "(110)", "contact_strains_percent": [-3.3, -3.3], "area_angstrom2": 40.2, "formula": "C39Au21Ca7Si39", "electron_barrier_eV": 0.58, "hole_barrier_eV": 1.64, "interface_energy_J_per_m2": 1.92, "k_mesh": [6, 4, 1], "largest_force_eV_per_angstrom": 0.223, "relaxation_settled": true, "thickest_mixed_layer_angstrom": 0.0, "contact_atoms": 28, "contact_atoms_over_3.6_angstrom_from_the_semiconductors": 20, "structure_from_the_learned_potential": {"lattice_angstrom": [[3.079, 4.354, 0.0], [-6.157, 4.354, 0.0], [-3.379, -0.619, 34.758]], "species": ["Au", "Ca", "Au", "Au", "Au", "Au", "Ca", "Au", "Ca", "Au", "Si", "C", "C", "C", "Si", "Si", "Si", "C", "C", "Si", "Si", "C", "Si", "C", "Si", "C", "Si", "C", "Si", "C", "Si", "C", "Si", "C", "Si", "C", "Si", "C", "Si", "C", "Si", "C", "Si", "C", "Si", "C", "Si", "C", "Si", "C", "Si", "C", "Si", "C", "Si", "C", "Si", "C", "Si", "C", "Si", "C", "Si", "C", "Si", "C", "Si", "C", "Si", "C", "Si", "Si", "Si", "C", "C", "C", "C", "C", "Si", "C", "Si", "Si", "Si", "Si", "Si", "C", "C", "C", "Au", "Au", "Ca", "Ca", "Au", "Au", "Au", "Au", "Au", "Ca", "Au", "Au", "Au", "Ca", "Au", "Au", "Au", "Au"], "cartesian_positions_angstrom": [[-2.508, 3.935, -13.992], [0.526, 5.101, -13.885], [-4.062, 6.82, -13.562], [-5.307, 4.436, -13.226], [-0.563, 2.687, -12.282], [-1.895, 6.018, -12.066], [-3.076, 3.454, -10.889], [-4.627, 5.883, -10.83], [2.288, 4.292, -10.569], [-0.599, 4.798, -10.059], [1.553, 2.218, -8.483], [-0.008, 3.292, -8.474], [-3.061, 7.578, -8.474], [-3.084, 3.266, -8.424], [-1.518, 6.603, -8.379], [-1.567, 2.302, -8.342], [-3.072, 8.679, -6.976], [-4.637, 5.437, -6.961], [1.552, 5.422, -6.937], [-3.087, 4.368, -6.946], [-0.0, 4.359, -6.924], [-1.537, 5.428, -6.911], [-1.541, 6.539, -5.379], [-3.079, 3.273, -5.389], [-4.617, 6.529, -5.399], [-3.081, 7.622, -5.393], [-1.538, 2.182, -5.382], [0.003, 3.265, -5.388], [-3.079, 4.354, -3.848], [-1.539, 5.442, -3.848], [-6.157, 4.354, -3.848], [-4.618, 5.442, -3.848], [0.0, 4.354, -3.848], [-1.539, 1.088, -3.848], [-1.539, 6.531, -2.309], [-3.079, 3.265, -2.309], [-4.618, 6.531, -2.309], [-3.079, 7.619, -2.309], [-1.539, 2.177, -2.309], [0.0, 3.265, -2.309], [-3.079, 4.354, -0.77], [-1.539, 5.442, -0.77], [-6.157, 4.354, -0.77], [-4.618, 5.442, -0.77], [0.0, 4.354, -0.77], [-1.539, 1.088, -0.77], [-1.539, 6.531, 0.77], [-3.079, 3.265, 0.77], [-4.618, 6.531, 0.77], [-3.079, 7.619, 0.77], [-1.539, 2.177, 0.77], [0.0, 3.265, 0.77], [-3.079, 4.354, 2.309], [-1.539, 5.442, 2.309], [-6.157, 4.354, 2.309], [-4.618, 5.442, 2.309], [0.0, 4.354, 2.309], [-1.539, 1.088, 2.309], [-1.539, 6.531, 3.848], [-3.079, 3.265, 3.848], [-4.618, 6.531, 3.848], [-3.079, 7.619, 3.848], [-1.539, 2.177, 3.848], [0.0, 3.265, 3.848], [-3.077, 4.356, 5.386], [-1.537, 5.444, 5.395], [-6.156, 4.348, 5.393], [-4.619, 5.44, 5.388], [-0.002, 4.35, 5.395], [-1.54, 1.083, 5.386], [-1.541, 2.171, 6.918], [1.533, 2.176, 6.923], [-1.532, 6.538, 6.928], [-3.072, 3.272, 6.932], [-3.081, 7.614, 6.939], [-0.005, 3.26, 6.943], [1.53, 5.419, 8.458], [-4.637, 5.429, 8.461], [-3.079, 4.384, 8.46], [-1.518, 5.433, 8.489], [-3.082, 8.685, 8.507], [-0.001, 4.322, 8.509], [-1.517, 6.641, 9.933], [-1.582, 2.214, 9.928], [1.567, 2.201, 9.963], [-3.076, 7.575, 10.013], [-3.08, 3.352, 10.01], [-0.007, 3.211, 10.082], [0.172, 5.124, 11.48], [-3.754, 4.814, 11.62], [-3.381, 8.066, 12.452], [-1.452, 3.103, 12.606], [-1.033, 6.252, 13.669], [-4.885, 5.877, 13.782], [0.243, 3.867, 14.979], [-1.241, 1.603, 15.141], [-2.759, 7.637, 15.446], [-2.852, 4.39, 15.572], [-0.446, 5.973, 16.686], [1.002, 1.817, 16.713], [-1.259, 3.348, 18.266], [1.805, 4.476, 18.164], [-2.788, 6.032, 18.189], [-4.35, 3.868, 18.193], [0.962, 1.833, 19.62], [-0.419, 5.928, 19.636]]}, "structure_relaxed_in_r2scan": {"lattice_angstrom": [[3.079, 4.354, 0.0], [-6.157, 4.354, 0.0], [-3.308, -0.554, 34.67]], "species": ["Au", "Ca", "Au", "Au", "Au", "Au", "Ca", "Au", "Ca", "Au", "Si", "C", "C", "C", "Si", "Si", "Si", "C", "C", "Si", "Si", "C", "Si", "C", "Si", "C", "Si", "C", "Si", "C", "Si", "C", "Si", "C", "Si", "C", "Si", "C", "Si", "C", "Si", "C", "Si", "C", "Si", "C", "Si", "C", "Si", "C", "Si", "C", "Si", "C", "Si", "C", "Si", "C", "Si", "C", "Si", "C", "Si", "C", "Si", "C", "Si", "C", "Si", "C", "Si", "Si", "Si", "C", "C", "C", "C", "C", "Si", "C", "Si", "Si", "Si", "Si", "Si", "C", "C", "C", "Au", "Au", "Ca", "Ca", "Au", "Au", "Au", "Au", "Au", "Ca", "Au", "Au", "Au", "Ca", "Au", "Au", "Au", "Au"], "cartesian_positions_angstrom": [[-2.553, 3.926, -14.002], [0.466, 5.078, -13.806], [-4.14, 6.832, -13.559], [-5.319, 4.407, -13.16], [-0.645, 2.579, -12.252], [-1.966, 6.01, -12.081], [-3.124, 3.431, -10.892], [-4.654, 5.849, -10.798], [2.278, 4.242, -10.562], [-0.663, 4.763, -10.094], [1.556, 2.213, -8.482], [0.005, 3.31, -8.467], [-3.058, 7.574, -8.463], [-3.088, 3.247, -8.433], [-1.527, 6.579, -8.392], [-1.544, 2.397, -8.211], [-3.054, 8.672, -6.976], [-4.631, 5.44, -6.959], [1.564, 5.421, -6.941], [-3.09, 4.367, -6.948], [0.002, 4.375, -6.917], [-1.541, 5.426, -6.908], [-1.544, 6.539, -5.378], [-3.08, 3.271, -5.39], [-4.611, 6.529, -5.4], [-3.078, 7.624, -5.39], [-1.535, 2.192, -5.368], [0.009, 3.268, -5.388], [-3.079, 4.354, -3.848], [-1.539, 5.442, -3.848], [-6.157, 4.354, -3.848], [-4.618, 5.442, -3.848], [0.0, 4.354, -3.848], [-1.539, 1.088, -3.848], [-1.539, 6.531, -2.309], [-3.079, 3.265, -2.309], [-4.618, 6.531, -2.309], [-3.079, 7.619, -2.309], [-1.539, 2.177, -2.309], [0.0, 3.265, -2.309], [-3.079, 4.354, -0.77], [-1.539, 5.442, -0.77], [-6.157, 4.354, -0.77], [-4.618, 5.442, -0.77], [0.0, 4.354, -0.77], [-1.539, 1.088, -0.77], [-1.539, 6.531, 0.77], [-3.079, 3.265, 0.77], [-4.618, 6.531, 0.77], [-3.079, 7.619, 0.77], [-1.539, 2.177, 0.77], [0.0, 3.265, 0.77], [-3.079, 4.354, 2.309], [-1.539, 5.442, 2.309], [-6.157, 4.354, 2.309], [-4.618, 5.442, 2.309], [0.0, 4.354, 2.309], [-1.539, 1.088, 2.309], [-1.539, 6.531, 3.848], [-3.079, 3.265, 3.848], [-4.618, 6.531, 3.848], [-3.079, 7.619, 3.848], [-1.539, 2.177, 3.848], [0.0, 3.265, 3.848], [-3.082, 4.354, 5.386], [-1.542, 5.441, 5.392], [-6.161, 4.348, 5.392], [-4.623, 5.438, 5.388], [-0.004, 4.35, 5.395], [-1.543, 1.082, 5.384], [-1.547, 2.168, 6.918], [1.526, 2.178, 6.921], [-1.54, 6.536, 6.926], [-3.079, 3.268, 6.927], [-3.088, 7.614, 6.936], [-0.012, 3.259, 6.939], [1.52, 5.418, 8.453], [-4.643, 5.425, 8.455], [-3.089, 4.381, 8.458], [-1.527, 5.426, 8.483], [-3.094, 8.689, 8.505], [-0.007, 4.313, 8.519], [-1.539, 6.647, 9.904], [-1.58, 2.23, 9.915], [1.55, 2.21, 9.942], [-3.092, 7.572, 10.003], [-3.105, 3.34, 9.998], [-0.01, 3.207, 10.073], [0.28, 5.261, 11.566], [-3.724, 4.795, 11.644], [-3.331, 8.033, 12.423], [-1.213, 3.119, 12.584], [-0.924, 6.339, 13.758], [-4.895, 5.887, 13.787], [0.318, 3.922, 15.01], [-1.223, 1.713, 15.224], [-2.741, 7.722, 15.466], [-2.789, 4.441, 15.525], [-0.438, 6.004, 16.712], [1.085, 1.825, 16.662], [-1.232, 3.398, 18.284], [1.818, 4.507, 18.144], [-2.785, 6.076, 18.179], [-4.355, 3.913, 18.147], [0.992, 1.83, 19.617], [-0.406, 5.972, 19.574]]}}], "notes_on_the_results": {"notes": ["the search could add or remove atoms at the chemical potentials given, as if from a reservoir, and the interface energy includes what that gained; had the two crystals been their only source, with pure elements left over, the same cells would give 2.63 J/m², or less if those elements reacted in turn"]}, "run_times": ["structure search with the learned potential PET-MAD, 2 runs (106 to 114 atoms): 651 to 837 s each on 16 vCPUs (AMD EPYC).", "r²SCAN relaxation in our DFT code, 2 runs (106 to 114 atoms): 81 to 165 s each on 16 vCPUs (AMD EPYC).", "r²SCAN single point in our DFT code (114 atoms): 183 s on 16 vCPUs (AMD EPYC).", "r²SCAN single point in our DFT code (106 atoms): 87 s on 16 vCPUs (AMD EPYC)."]}